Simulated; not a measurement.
{"formula": "AuInTe2", "space_group": "Pbcn", "property": "Mössbauer parameters", "of": {"nucleus": "197Au"}, "method": {"name": "r²SCAN+rVV10", "program": "dft", "known_error": "Those of linear gold(I) were 11 to 38% too small, and those of square-planar gold(III) up to 1.9 mm/s off, most of all where the measured one is near zero."}, "notes": ["Spin–orbit coupling is left out, which can move the gradients at and beside Au, In and Te. In our tests it moved some heavy elements' by next to nothing, and Bi's in Bi₂Se₃ by over half.", "The line was fitted to shifts from −1.47 to +2.45 mm/s, so one outside that range may be further off.", "The remaining notes are on the crystal's structure and ground state.", "The gap in r²SCAN+rVV10 is typically 20 to 30% too narrow, by our tests.", "With spin–orbit coupling a gap in r²SCAN+rVV10 is usually too narrow, so it needn't be nearer the real one than the gap without."], "structure": {"cell": {"a": 6.305, "b": 12.98, "c": 6.225}, "sites": [["Au", "4c", 0, 0.0929, 0.25], ["In", "4c", 0, 0.7497, 0.25], ["Te", "8d", 0.2114, 0.3855, 0.041]], "relaxed_in": "r²SCAN+rVV10", "starting_structure": "a calculated one from the Open Quantum Materials Database"}, "values": {"sites": {"Au": {"isomer_shift_mm_per_s": null, "quadrupole_splitting_mm_per_s": -5.16, "Vzz_1e21_V_per_m2": -48.5, "asymmetry": 0.13, "Vzz_axis": "towards a neighbouring Te"}}}, "ground_state": {"method": "r²SCAN+rVV10", "program": "dft", "energy_above_hull_meV_per_atom": 9, "magnetic_order": "none"}, "notes_on_the_results": {"notes": ["The parameters are for atoms at rest. Velocities are for the γ ray of 77.3 keV. The splitting has the sign of eQVzz, for the ground level's tabulated quadrupole moment Q of +547 mb (Stone, IAEA, INDC(NDS)-0833, 2021).", "At Au the isomer shift comes out as +2.62 mm/s.", "By Löwdin's projections in the DFT code, Au's d orbitals hold 9.76 electrons, and dxy + dx²−y² − (dxz + dyz)/2 − dz² is +0.16, with z along the axis of Vzz. These counts move charge from anions to cations, so they compare only between sites with like neighbours, and to about 0.03 electron. A positive imbalance makes Vzz more positive, but uneven p orbitals, which aren't counted, often outweigh it.", "The isomer shift is against a source in Pt, from the density at the nucleus by a straight line that is fitted to the measured shifts of 12 sites. It misses those by nearly a fifth of their range, so the shift isn't given as a value."]}, "run_times": {"this_property": ["r²SCAN+rVV10 single point with electric field gradients (16 atoms, 72 k-points): 32 s on 4 vCPUs (Intel Xeon).", "r²SCAN+rVV10 single point (16 atoms, 72 k-points): 70 s on 4 vCPUs (AMD EPYC).", "Together these used 6.8 vCPU-minutes."]}}